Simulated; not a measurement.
{"formula": "P3N5", "space_group": "C2/c", "property": "surface energy and band edges", "of": {"face": "(1 1 0)", "termination": "half a plane of P2N4, with P at 0.70 Å beneath it as cut"}, "method": {"name": "r²SCAN on a slab, with HSE06 for the band edges that are marked so", "program": "dft", "known_error": "In our tests on ten faces, ionisation energies were on average 0.4 eV off in HSE06 and 0.8 in r²SCAN, and up to 1.1 and 1.7 too low (MgO), and seven faces' affinities 0.3 and 0.4 eV off on average, and up to 0.9 and 1.2; the surface energy is untested."}, "notes": ["The band edges are the crystal's own, and leave out the face's states in the gap.", "The cut leaves half of one plane on each side, and a face that ends in a whole plane can have very different values.", "The cut breaks 9.3 P–N (1.67 to 1.71 Å) bonds per nm², for the two new faces together.", "The slab is bare and stoichiometric. A learned potential (PET-OMat) chose its cut and starting positions, from which r²SCAN relaxed it, with its middle held. A reconstruction may have been missed.", "The remaining notes are on the crystal's structure and ground state.", "A measured crystal that otherwise matches it is reported with a distortion to a lower symmetry, which the calculated one lacks.", "The gap in r²SCAN is typically 20 to 30% too narrow, by our tests."], "caution": "Some of these results are doubtful; see the notes after them.", "values": {"surface_energy_J_per_m2": 1.41, "ionisation_energy_eV": 6.33, "electron_affinity_eV": 2.18, "ionisation_energy_hse06_eV": 6.96, "electron_affinity_hse06_eV": 1.9, "gap_at_face_eV": 2.58, "empty_surface_states_below_conduction_bottom_eV": 1.57, "tensile_surface_stress_averaged_over_directions_N_per_m": 1.6, "outer_atoms_move_out_from_slab_middle_A": {"P": -0.4, "N": -0.15}}, "structure": {"cell": {"a": 8.132, "b": 5.863, "c": 9.182, "beta": 115.73}, "sites": [["P", "4e", 0, 0.4825, 0.25], ["P", "8f", 0.134, 0.204, 0.0551], ["N", "4a", 0, 0, 0], ["N", "8f", 0.1315, 0.3612, 0.1914], ["N", "8f", 0.1448, 0.3554, 0.9001]], "relaxed_in": "r²SCAN", "starting_structure": "a calculated one from the Materials Project", "slab": {"atoms": 80, "thickness_A": 22.9, "surface_cell": {"a": 5.01, "b": 8.78, "gamma": 101.7}}}, "ground_state": {"method": "r²SCAN", "program": "dft", "energy_above_hull_meV_per_atom": 0, "magnetic_order": "none"}, "notes_on_the_results": {"notes": ["Relaxing moves P atoms by up to 1.1 Å, so the values are of a face that has rearranged, and may no longer end as it was cut."]}, "run_times": {"this_property": ["The learned potential PET-OMat, first guess at the structure, which DFT may not use (16 atoms): 13 s on 4 vCPUs (AMD EPYC).", "The learned potential PET-OMat, screening and relaxations of candidate slabs, 3 runs (at most 128 atoms): from 2.9 min (1 face) to 13 min (13 faces) on 16 vCPUs (Intel Xeon), summing to 19 min.", "r²SCAN relaxation in a fixed cell, 7 runs (cell with vacuum): from 17 s (48 atoms, 6 k-points, 5 steps) to 1.8 min (80 atoms, 28 k-points, 7 steps) on 16 vCPUs (AMD EPYC), summing to 4.6 min.", "r²SCAN single point, 11 runs: from 10 s (48 atoms, 12 k-points, cell with vacuum) to 1.7 min (80 atoms, 60 k-points, cell with vacuum) on 16 vCPUs (AMD EPYC), summing to 6.7 min.", "r²SCAN single point, 4 runs: from 9 s (16 atoms, 84 k-points) to 33 s (48 atoms, 6 k-points, cell with vacuum) on 4 vCPUs (AMD EPYC), summing to 72 s.", "r²SCAN single point with band energies, 2 runs (80 atoms, 12 k-points, cell with vacuum): 33 s (bands at 18 k-points) and 40 s (bands at 29 k-points) on 16 vCPUs (AMD EPYC).", "r²SCAN single point with band energies, 2 runs (16 atoms, bands at 1 k-point): 6 s (30 k-points) and 6 s (48 k-points) on 4 vCPUs (AMD EPYC).", "HSE06 single point with band energies (16 atoms, 30 k-points, bands at 2 k-points): 9 s on 16 vCPUs (AMD EPYC).", "HSE06 single point, 3 runs (48 atoms, cell with vacuum): from 34 s (6 k-points) to 58 s (12 k-points) on 16 vCPUs (AMD EPYC), summing to 2.1 min.", "Together these used 9.1 vCPU-hours.", "These runs were for 3 cuts of its faces together."]}}